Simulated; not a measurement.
{"reaction": "ReCp(CO)2(PH3) → ReCp(CO)2 + PH3", "what": "Loss of PH3 from dicarbonyl(cyclopentadienyl)(phosphine)rhenium as a neutral molecule, in the gas", "ligands": {"Cp": "cyclopentadienyl", "CO": "carbonyl", "PH3": "phosphine"}, "about": "Each species is calculated as one uncharged molecule in vacuum, in its lowest form found, whatever its form in a real solid, liquid or vapour. Molecules are chosen to fill series, and some have never been made.", "series": ["Loss of L from ReCp(CO)2L as a neutral molecule, in the gas"], "method": {"program": "The DFT code, in Gaussian basis sets, with all electrons and scalar relativity (X2C).", "structures": "Shapes, conformers and spins were searched with the learned potential OrbMol-v2. The lowest few of each spin were then relaxed in PBE0-D3(BJ), which also gave the harmonic vibrations. That used x2c-TZVPPall on C and H, and the energies' basis on other atoms.", "energies": "Single points on those structures, each with a search for lower electronic states, in x2c-TZVPPall (quadruple zeta from K on) with added diffuse functions, and with no counterpoise correction. Open shells are unrestricted, and so is a singlet where that lowers it. Each species has the spin that is lowest in ωB97M-V, which is the main method. ωB97M(2) is a double hybrid. Its second-order term can fail badly for a partly filled d shell, above all in the first row.", "CCSD(T)": "On restricted Hartree–Fock orbitals, in x2c-TZVPPall, plus MP2's change on going to x2c-QZVPPall with added diffuse functions. Hf to Hg instead have cc-pwCVTZ-PP and cc-pwCVQZ-PP, with core potentials. The valence is correlated, with any shells just under it, and the rest is frozen. It isn't extrapolated to a complete basis.", "thermal_terms": "An ideal gas at 1 bar, of rigid rotors with PBE0-D3(BJ)'s unscaled harmonic vibrations. The entropy of modes under about 100 cm⁻¹ is damped by Grimme's formula. Only one conformer counts, so entropies and free energies of floppy molecules are rough. All the methods share these terms, and the spin–orbit shift.", "charges_and_bond_orders": "Intrinsic charges and spin populations come from the DFT code's own form of intrinsic atomic orbitals, and bond orders are Wiberg–Mayer indices in similar orbitals.", "spin_orbit_coupling": "Its shift is that of self-consistent two-component PBE0, in a triple-zeta basis with spin–orbit core potentials on heavy atoms. A light degenerate radical has its first-order lowering instead, and a free F, Cl or Br atom has its hydride's shift plus that lowering (an atom's from the DFT code's built-in PBE atom)."}, "check_against_measurements": "This reaction counts as unchecked, as the check had too few cases like it. On 25 measured binding enthalpies of neutral ligands (mostly CO on transition metals, and amines and ethers on group 13), ωB97M-V is off by a mean of 13 kJ/mol (12%), and misses the marks that were set beforehand.", "check_of_the_search": "Of 139 random reactions that were searched again, with 2.5 times the effort and other random starts, 0 of 263 species and 2 of 32 saddles came out over 4 kJ/mol lower. The largest fall in a barrier was 41 kJ/mol (13%). The reaction enthalpies moved by a mean of 0.1 kJ/mol (0.04%). That leaves out 1 whose repeat hadn't ended.", "products_less_reactants": {"enthalpy_at_298_K_kJ_per_mol": {"ωB97M-V": 229.0, "PBE0-D3(BJ)": 242.8, "r²SCAN-D4": 236.7, "ωB97M(2)": 244.4, "CCSD(T)": 233.0}, "agreement": "The 5 values agree on its sign. They span 15 kJ/mol, or 7% of ωB97M-V's.", "its_parts_kJ_per_mol": {"ωB97M-V electronic energy": 243.8, "spin–orbit shift": -4.6, "PBE0-D3(BJ) zero-point energy": -12.6, "heating to 298 K": 2.4}, "PBE0-D3(BJ)_entropy_at_298_K_J_per_mol_K": 154, "ωB97M-V_Gibbs_energy_at_1_bar_kJ_per_mol": {"298 K": 183, "500 K": 151, "700 K": 119}, "D3(BJ)_dispersion's_part_of_PBE0's_value_kJ_per_mol": 16.5}, "the_broken_bond_in_PBE0-D3(BJ)": {"ligand": "PH3", "distances_Å": {"Re–P": 2.298}, "bond_order": 0.75, "relaxed_force_constant_N_per_m": 236, "ligand's_intrinsic_charge_e": 0.26, "ligand's_Bader_charge_e": 0.1, "electronic_energy_to_part_the_unrelaxed_fragments_kJ_per_mol": 269, "their_relaxation_afterwards_kJ_per_mol": {"the rest": -10, "the ligand": -2}}, "ceilings_on_the_rate": {"method": "A rough ceiling, as no path was searched: the equilibrium constant, times the rate at which the two products would rejoin if every collision of hard spheres 5 Å across did so, and at most kT/h. A barrier to rejoining, a change of spin or the need to line up makes the real rate lower, perhaps by powers of ten. It's the forward rate alone, in the high-pressure limit, so a small molecule at a reactor's pressure can be far slower, and a surface far faster. The rates aren't checked against measurements, and an error of 10 kJ/mol changes one 8-fold at 300 °C. The methods share their entropies, whose error can be tenfold too, and isn't in the spread.", "200 °C": {"log10_of_the_rate_per_s": {"ωB97M-V": -7.3, "PBE0-D3(BJ)": -8.8, "r²SCAN-D4": -8.1, "ωB97M(2)": -9.0, "CCSD(T)": -7.7}, "spread_across_methods_in_powers_of_ten": 1.7, "in_ωB97M-V": {"set_by": "the products' parting", "ΔH_kJ_per_mol": 228, "log10_of_the_prefactor_of_exp(−ΔH/RT)_per_s": 17.9}}, "300 °C": {"log10_of_the_rate_per_s": {"ωB97M-V": -2.9, "PBE0-D3(BJ)": -4.1, "r²SCAN-D4": -3.6, "ωB97M(2)": -4.3, "CCSD(T)": -3.2}, "spread_across_methods_in_powers_of_ten": 1.4, "in_ωB97M-V": {"set_by": "the products' parting", "ΔH_kJ_per_mol": 227, "log10_of_the_prefactor_of_exp(−ΔH/RT)_per_s": 17.8}}, "400 °C": {"log10_of_the_rate_per_s": {"ωB97M-V": 0.2, "PBE0-D3(BJ)": -0.9, "r²SCAN-D4": -0.4, "ωB97M(2)": -1.0, "CCSD(T)": -0.1}, "spread_across_methods_in_powers_of_ten": 1.2, "in_ωB97M-V": {"set_by": "the products' parting", "ΔH_kJ_per_mol": 225, "log10_of_the_prefactor_of_exp(−ΔH/RT)_per_s": 17.7}}}, "species": [{"species": "ReCp(CO)2(PH3)", "name": "dicarbonyl(cyclopentadienyl)(phosphine)rhenium", "formula": "C7H8O2PRe", "spin": "singlet", "spins_tried": ["singlet", "triplet", "quintet"], "starts_relaxed": {"by the learned potential": 38, "by DFT, until clearly higher": 7}, "in_PBE0-D3(BJ)": {"bonds_to_the_centre": [{"ligand": "Cp", "count": 1, "binds": "by 5 of its 5 possible donor atoms", "distances_Å": {"Re–C": [2.271, 2.276, 2.303, 2.303, 2.305]}, "sum_of_those_bonds'_orders": 1.29, "ligand's_intrinsic_charge_e": -0.31}, {"ligand": "CO", "count": 2, "distances_Å": {"Re–C": 1.895}, "bond_order": 1.23, "relaxed_force_constant_N_per_m": 412, "ligand's_intrinsic_charge_e": -0.18}, {"ligand": "PH3", "count": 1, "distances_Å": {"Re–P": 2.298}, "bond_order": 0.75, "relaxed_force_constant_N_per_m": 236, "ligand's_intrinsic_charge_e": 0.26}], "angles_degrees": {"C–Re–C": [89], "C–Re–Cp": [126, 127], "C–Re–P": [88, 89], "Cp–Re–P": [125]}, "centre's_charge_e": {"intrinsic": 0.4, "Bader": 1.01}, "dipole_moment_D": 4.4, "highest_filled_level_eV": -6.14, "orbital_gap_eV": 5.6, "zero_point_energy_kJ_per_mol": 342.9, "entropy_at_298_K_J_per_mol_K": 455, "strongest_harmonic_infrared_bands_[cm⁻¹,km/mol]": [[1074, 217], [2005, 1190], [2059, 958], [2407, 88], [2431, 92]], "atoms_Å": "Re 0.000 0.000 0.000; C -0.613 1.266 1.783; C -0.518 -0.083 2.214; C 0.846 -0.487 2.088; C 1.574 0.609 1.567; C 0.684 1.706 1.389; H -1.512 1.862 1.774; H -1.326 -0.684 2.598; H 1.250 -1.452 2.349; H 2.634 0.620 1.365; H 0.946 2.692 1.043; C -1.232 0.779 -1.211; O -1.995 1.283 -1.915; C -0.644 -1.713 -0.492; O -1.042 -2.769 -0.738; P 1.518 -0.117 -1.721; H 2.345 1.000 -1.996; H 2.554 -1.082 -1.706; H 1.089 -0.347 -3.047"}}, {"species": "ReCp(CO)2", "name": "dicarbonyl(cyclopentadienyl)rhenium", "formula": "C7H5O2Re", "spin": "singlet", "spins_tried": ["singlet", "triplet", "quintet"], "electronic_energies_of_other_low_spins_over_this_one_kJ_per_mol": {"triplet": {"ωB97M-V": 24.9, "PBE0-D3(BJ)": 25.3, "r²SCAN-D4": 21.1, "ωB97M(2)": 41.5}}, "starts_relaxed": {"by the learned potential": 58, "by DFT, until clearly higher": 3}, "in_PBE0-D3(BJ)": {"bonds_to_the_centre": [{"ligand": "Cp", "count": 1, "binds": "by 5 of its 5 possible donor atoms", "distances_Å": {"Re–C": [2.175, 2.175, 2.283, 2.284, 2.301]}, "sum_of_those_bonds'_orders": 1.75, "ligand's_intrinsic_charge_e": -0.24}, {"ligand": "CO", "count": 2, "distances_Å": {"Re–C": 1.898}, "bond_order": 1.25, "relaxed_force_constant_N_per_m": 385, "ligand's_intrinsic_charge_e": -0.16}], "angles_degrees": {"C–Re–C": [91], "C–Re–Cp": [124]}, "centre's_charge_e": {"intrinsic": 0.55, "Bader": 1.07}, "dipole_moment_D": 4.25, "highest_filled_level_eV": -6.11, "orbital_gap_eV": 3.31, "zero_point_energy_kJ_per_mol": 267.4, "entropy_at_298_K_J_per_mol_K": 398, "strongest_harmonic_infrared_bands_[cm⁻¹,km/mol]": [[532, 24], [623, 38], [818, 29], [2007, 1352], [2065, 1058]], "atoms_Å": "Re 0.000 0.000 0.000; C 1.461 1.336 -0.900; C 1.381 1.757 0.468; C 1.803 0.665 1.265; C 2.205 -0.408 0.432; C 1.969 -0.001 -0.923; H 1.239 1.939 -1.766; H 1.062 2.723 0.824; H 1.810 0.649 2.345; H 2.612 -1.351 0.756; H 2.194 -0.573 -1.808; C -1.444 0.913 -0.826; O -2.233 1.532 -1.396; C -0.480 -1.622 -0.862; O -0.664 -2.595 -1.454"}}, {"species": "PH3", "name": "phosphine", "formula": "H3P", "smiles": "P", "spin": "singlet"}], "run_times": ["search over shapes, conformers and spins, with the learned potential OrbMol-v2, 3 runs (4 to 19 atoms): 8 to 241 s each on 4 vCPUs (AMD EPYC).", "PBE0-D3(BJ) relaxations and vibrations, in the DFT code, 2 runs (15 to 19 atoms): 1,787 to 1,970 s each on 8 vCPUs (AMD EPYC).", "single points in four functionals, with PBE0's charges and bond orders, in the DFT code, 3 runs (15 to 19 atoms): 318 to 714 s each on 8 vCPUs (AMD EPYC, Intel Xeon).", "PBE0-D3(BJ) relaxations and vibrations, in the DFT code (4 atoms): 8 s on 4 vCPUs (AMD EPYC).", "single points in four functionals, with PBE0's charges and bond orders, in the DFT code (4 atoms): 8 s on 4 vCPUs (AMD EPYC).", "PBE0 single points without and with spin–orbit coupling, in the DFT code, 2 runs (15 to 19 atoms): 26 to 28 s each on 8 vCPUs (AMD EPYC).", "CCSD(T) in a triple-zeta basis, and MP2 in a quadruple-zeta one, in the DFT code (19 atoms): 33 s on one H200.", "CCSD(T) in a triple-zeta basis, and MP2 in a quadruple-zeta one, in the DFT code (15 atoms): 425 s on 32 vCPUs (AMD EPYC).", "PBE0 single points without and with spin–orbit coupling, in the DFT code (4 atoms): 3 s on 4 vCPUs (AMD EPYC).", "CCSD(T) in a triple-zeta basis, and MP2 in a quadruple-zeta one, in the DFT code (4 atoms): 4 s on 4 vCPUs (AMD EPYC).", "PBE0-D3(BJ) single points of the two unrelaxed fragments, in the DFT code (15 atoms): 85 s on 8 vCPUs (Intel Xeon)."]}